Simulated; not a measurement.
{"step": "Rh(C2H4)2(Cp)* → Rh(C2H4)2* + (Cp)*", "abbreviations": {"Cp": "cyclopentadienyl, C5H5"}, "face": "Rh(100)", "about": "Part of a network of reactions for the thermal atomic layer deposition of Rh on itself. The slab was cut from the crystal at rev-vdW-DF2's lattice (a = 3.811 Å), and is 7.6 Å thick, with its lowest 60% of atoms held. In rev-vdW-DF2 its surface energy is 14% above that of the lowest face that was tried, (111). In rev-vdW-DF2's tests of this slab with Cl, CO and an adatom, a finer k-mesh than the energies' moved an energy of adsorption by up to 0.01 eV (0.6%), a wider cell (where the site was the same) by 0.007 eV (0.4%), and more held layers by 0.02 eV (1.1%), where the percentages are of those energies' mean size.", "method": "Plane-wave PAW DFT in our DFT code. rev-vdW-DF2 made the structures and vibrations, from starts that learned potentials proposed, and r²SCAN+rVV10, optB88-vdW and RPBE are single points on those structures. optB88-vdW is close kin to rev-vdW-DF2, so their agreement shows little, and RPBE has no dispersion, so it binds large fragments too weakly. A star marks what is adsorbed. Each fragment is alone in its cell on a clean face, where a film that grows is crowded and rough. Energies are electronic, with no zero-point energy unless they say so. The slab is Rh125, with its lowest 75 atoms held, in a cell of 1.82 nm² by 25 Å, with a dipole correction. Its k-mesh is 2×2 shifted for structures and 3×3 shifted for energies, which are extrapolated from a Gaussian smearing of 0.2 eV. Each energy had a search for lower electronic states. rev-vdW-DF2's also tested for a magnet, and the other methods have spin only where it found one. Wavenumbers are with the slab held still, so by the reduced mass the stretch of a bond to one of its atoms is too low, by up to about half where that atom is much the lighter. Reactants and products are each at their lowest found, and apart, from runs that aren't among those timed here. For a metal complex that any cycle doses, a whole silane, H2, O2, O3 and N2O, that is only among the forms in which it lands from the gas. Free molecules and solids were relaxed in rev-vdW-DF2 too, in cells and meshes of their own, and each method has one cutoff for them and the slab. Atoms count as bonded within 1.22 times the sum of their covalent radii plus 0.1 Å, and hollows of different stacking aren't told apart.", "search": "The learned potential PET-MAD began 64 scans, and refined the lowest, which it also tried at 24 other places. Another learned potential climbed from 32 copies of the lowest tops. DFT tried 3 of the lowest paths, and a lower one may exist. Moves between sites and conformers are taken to be faster than the step. One calculator jumped between all these structures, which is the likely cause of any warning on its trajectory's energy.", "known_errors": ["Against 15 barriers of small molecules on Ru, Rh, Ir and NiAl, derived from measurements (three are those of functionals that match molecular beams, one of them RPBE), the mean absolute error was 0.41 eV (46% of the mean size) in rev-vdW-DF2, 0.50 (55%) in r²SCAN+rVV10, 0.35 (39%) in optB88-vdW and 0.16 (18%) in RPBE. On average rev-vdW-DF2 put the 7 from the gas 0.56 eV (77%) too low, the 5 splittings on the surface 0.29 eV (31%) too low and the 3 recombinations 0.28 eV (22%) too high. In rev-vdW-DF2, 29 differences between them of over 0.2 eV (0.87 on average) were 58% off, and 86% had the right sign. So rev-vdW-DF2 missed our pass mark (0.2 eV and 25%, with differences under 50% off and 85% right in sign). RPBE met it. Trends between faces are barely tested. No measured case had a halogen, a precursor or a large ligand, or was on Mo or a silicide.", "In all 26 whole reactions that were checked against tabulated enthalpies (of metal halides, carbonyls and RuO₄), all four methods put the way from the gaseous precursor to the film too far uphill, by a mean 1.6 to 1.9 eV a molecule (47% to 57% of the mean size). Their spread doesn't show this error, and how it's shared among the steps is unknown.", "A random 162 steps were searched again on PET-MAD alone, about three times as hard and from another seed. In rev-vdW-DF2 its top was over 0.1 eV lower (about 14% of a typical barrier) in 24, and that much higher in 11. Only 10 of the lower ones were converged saddles that lead to the products, and those were at most 0.5 eV lower.", "As a test of the program alone, VASP made r²SCAN+rVV10 single points on the same structures for 1099 steps of smaller fragments without spin. Its barriers differed from our DFT code's by a mean 0.004 eV (0.6% of their mean size), and by at most 0.03."], "outcome": "The top is a saddle that was converged on DFT's forces, with a negative curvature along its mode. DFT relaxations from its two sides gave the structures before and after it. Those could stop at 0.05 eV/Å, so either may be a shelf and no true minimum.", "top_above_the_reactants_eV": {"rev-vdW-DF2": 0.21, "r²SCAN+rVV10": 0.25, "optB88-vdW": 0.12, "RPBE": 0.06, "range": "0.19 eV, 119% of their mean size (0.13 eV without RPBE)"}, "top_above_the_free_molecule_eV": {"rev-vdW-DF2": -3.2, "r²SCAN+rVV10": -3.83, "optB88-vdW": -3.13, "RPBE": -0.68, "range": "3.15 eV, 116% of their mean size (0.70 eV without RPBE)", "signs": "agree"}, "reaction_energy_eV": {"rev-vdW-DF2": -1.25, "r²SCAN+rVV10": -1.26, "optB88-vdW": -1.31, "RPBE": -1.47, "range": "0.22 eV, 17% of their mean size (0.06 eV without RPBE)", "signs": "agree"}, "rates": {"about": "By transition-state theory, at kT/h over the highest in free energy of the top and the two sides, with no tunnelling, diffusion or count of equivalent paths. Where two fragments meet, a constant is per site, and is to be multiplied by both coverages. The adsorbate's atoms vibrate harmonically on a rigid slab, with imaginary modes and those under 50 cm⁻¹ raised to that, which understates the entropy of what is loosely bound.", "°C": [200, 300, 400], "forward": {"rev-vdW-DF2_zero_point_change_to_the_top_eV": 0.0, "rev-vdW-DF2_prefactor_over_the_top_at_300_°C_per_s": "4.7e+12", "log10_rate_constant_per_s": {"rev-vdW-DF2": [10.4, 10.8, 11.1], "r²SCAN+rVV10": [10.0, 10.5, 10.9], "optB88-vdW": [11.4, 11.6, 11.8], "RPBE": [12.0, 12.1, 12.2], "range": [2.0, 1.6, 1.3], "range_without_RPBE": [1.4, 1.1, 0.9]}}, "backward": {"rev-vdW-DF2_zero_point_change_to_the_top_eV": -0.02, "rev-vdW-DF2_prefactor_over_the_top_at_300_°C_per_s": "1.4e+12", "log10_rate_constant_per_s": {"rev-vdW-DF2": [-3.2, -0.5, 1.4], "r²SCAN+rVV10": [-3.8, -1.0, 1.0], "optB88-vdW": [-2.9, -0.3, 1.6], "RPBE": [-4.0, -1.2, 0.8], "range": [1.1, 0.9, 0.8], "range_without_RPBE": [0.9, 0.7, 0.6]}}, "from_the_gas": {"about": "Of an ideal gas that is trapped at every collision, and then either leaves or takes this step, on 15 sites a nm².", "collisions_per_site_and_s_at_10_Pa": [5400.0, 4900.0, 4500.0], "log10_chance_per_collision": {"rev-vdW-DF2": [0.0, 0.0, 0.0], "r²SCAN+rVV10": [0.0, 0.0, 0.0], "optB88-vdW": [0.0, 0.0, 0.0], "RPBE": [0.0, 0.0, -0.2], "range": [0.0, 0.0, 0.2], "range_without_RPBE": [0.0, 0.0, 0.0]}}}, "in_rev-vdW-DF2": {"apart": {"Rh(C2H4)2(Cp)*": "Rh to 4 Rh; C to 2 Rh (×2); H to 1 Rh; C to 1 Rh (×4)", "Rh(C2H4)2*": "Rh to 4 Rh; C to 1 Rh (×2)", "(Cp)*": "C to 1 Rh (×5)"}, "along_the_path": {"before": {"eV_against_the_top_on_the_structures_mesh": -0.23, "parting_Rh1–C14_Å": 2.16, "bonded": "Rh to 4 Rh; C to 2 Rh (×3); H to 1 Rh; C to 1 Rh (×3)"}, "top": {"eV_against_the_top_on_the_structures_mesh": 0.0, "parting_Rh1–C14_Å": 2.81, "bonded": "Rh to 4 Rh; C to 1 Rh (×6)"}, "after": {"eV_against_the_top_on_the_structures_mesh": -0.12, "parting_Rh1–C14_Å": 3.19, "bonded": "Rh to 2 Rh; C to 2 Rh; H to 1 Rh; C to 1 Rh (×5)"}}, "at_the_top": {"bonds_to_the_slab_Å": {"Rh1–Rh(s)": [2.44, 2.69, 2.93, 3.1], "C8–Rh(s)": [2.11], "C14–Rh(s)": [2.17], "C16–Rh(s)": [2.22], "C18–Rh(s)": [2.09], "C20–Rh(s)": [2.22], "C22–Rh(s)": [2.18]}, "own_bonds_Å": {"Rh1–C2": 2.15, "Rh1–C5": 2.15, "C2–C5": 1.41, "Rh1–C11": 2.09, "C8–C11": 1.47, "C14–C16": 1.49, "C16–C18": 1.48, "C18–C20": 1.47, "C14–C22": 1.47, "C20–C22": 1.43}, "bader_charge_e": -0.24, "bader_charges_e": {"Rh1": 0.27, "C2": -0.08, "C5": -0.12, "C8": -0.15, "C11": -0.08, "C14": -0.11, "C16": -0.11, "C18": -0.09, "C20": -0.09, "C22": -0.09}, "work_function_eV": {"clean": 5.37, "with_it": 4.57}, "d_band_centre_of_the_bonded_atoms_when_clean_eV": -1.69, "largest_move_of_a_slab_atom_Å": 0.17, "wavenumbers_cm-1": "18i 61 75 85 93 106 111 126 139 150 166 209 320 336 361 384 393 426 474 539 547 577 633 702 728 734 750 767 778 796 856 879 880 892 904 924 931 938 957 975 1013 1028 1050 1073 1169 1188 1197 1212 1212 1259 1274 1307 1340 1381 1405 1479 2557 2751 2914 2932 2980 3003 3021 3026 3060 3071 3074 3093 3094", "structure_Å": "Rh1 0.00 0.00 2.03; C2 1.30 -1.15 3.29; H3 0.75 -1.58 4.13; H4 1.86 -1.87 2.69; C5 1.70 0.20 3.32; H6 2.56 0.53 2.73; H7 1.43 0.83 4.17; C8 -2.53 -1.45 1.89; H9 -3.58 -1.02 1.96; H10 -2.62 -2.57 1.89; C11 -1.62 -0.95 2.93; H12 -1.23 -1.74 3.59; H13 -2.01 -0.10 3.51; C14 -0.94 2.65 2.10; H15 -1.24 1.85 2.80; C16 0.50 3.01 2.03; H17 1.23 2.49 2.66; C18 0.58 4.49 2.03; H19 1.41 5.00 2.54; C20 -0.79 5.00 2.11; H21 -1.02 6.01 2.45; C22 -1.70 3.90 2.15; H23 -2.72 3.96 2.54; Rh(s) 1.09 -0.84 0.01; Rh(s) 1.08 1.98 0.15; Rh(s) -1.66 -0.83 0.07; Rh(s) -1.58 1.91 0.16; Rh(s) 1.08 4.64 0.00; Rh(s) -1.66 4.65 0.10"}}, "notes": ["Whatever has over nine atoms other than H is in a wider cell than the rest. Each energy is taken against its own cell's clean slab."], "doubts": ["Some of these results are doubtful; see the notes after them."], "notes_on_the_results": {"doubts": ["Rh(C2H4)2(Cp)* has a ring that lies on the slab, and holds its Rh by only one carbon, so it's well on the way to splitting."]}, "run_times": ["a search for a fragment's poses with the learned potential PET-MAD (148 atoms): 2,364 s on 16 vCPUs (Intel Xeon).", "a search for a step's saddles with the learned potential PET-MAD (148 atoms): 5,239 s on 16 vCPUs (AMD EPYC).", "rev-vdW-DF2 search for a saddle and its ends in our DFT code, with the learned potential PET-MAD choosing the steps, 2 runs (148 atoms): 1,853 to 2,714 s each on 16 vCPUs (AMD EPYC, Intel Xeon).", "rev-vdW-DF2 relaxation of a slab in our DFT code (125 atoms): 209 s on 16 vCPUs (Intel Xeon).", "a run of our DFT code that needed more memory, 2 runs (125 to 148 atoms): 510 to 912 s each on 16 vCPUs (Intel Xeon).", "rev-vdW-DF2 single point on a slab in our DFT code, with a search for lower electronic states, 2 runs (125 to 148 atoms): 720 to 1,073 s each on 32 vCPUs (AMD EPYC, Intel Xeon).", "r²SCAN+rVV10 single point on a slab in our DFT code, with a search for lower electronic states, 2 runs (125 to 148 atoms): 561 to 721 s each on 16 vCPUs (Intel Xeon).", "optB88-vdW single point on a slab in our DFT code, with a search for lower electronic states, 2 runs (125 to 148 atoms): 151 to 660 s each on 16 vCPUs (AMD EPYC, Intel Xeon).", "RPBE single point on a slab in our DFT code, with a search for lower electronic states, 2 runs (125 to 148 atoms): 271 to 285 s each on 16 vCPUs (AMD EPYC, Intel Xeon).", "rev-vdW-DF2 single point on a slab in our DFT code, with a search for lower electronic states (125 atoms): 210 s on 16 vCPUs (Intel Xeon).", "searches for saddles and their ends with a learned potential, and not DFT (148 atoms): 24 s on one shared H100.", "rev-vdW-DF2 force constants of an adsorbate by finite differences in our DFT code, 4 runs (148 atoms): 1,190 to 1,893 s each on 16 vCPUs (AMD EPYC)."]}